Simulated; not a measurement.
{"formula": "GdF3", "space_group": "Pnma", "property": "magnetic ground state among collinear orders", "method": {"name": "r²SCAN", "program": "dft", "known_error": "On compounds whose moments are Gd's in our tests, it told rightly whether a magnet has a net moment or is an antiferromagnet in 74 of 88, and gave a net moment to 14 of the 68 antiferromagnets. Its competing phases and elements may have used one too. Put on one zero, their energies agreed within 0.13 meV per atom in nine of ten, but about one magnetic run in fifty ended in another state."}, "notes": ["The moments are spins alone, and a site's is that within a sphere whose radius is about 0.4 of its atom's shortest bond.", "The gap of a halide in r²SCAN is typically 25 to 35% too narrow, by our tests."], "caution": "Some of these results are doubtful; see the notes after them.", "structure": {"cell": {"a": 6.561, "b": 6.982, "c": 4.387}, "sites": [["Gd", "4c", 0.1314, 0.25, 0.0647], ["F", "4c", 0.4798, 0.25, 0.9199], ["F", "8d", 0.1653, 0.564, 0.8878]], "relaxed_in": "r²SCAN", "starting_structure": "a calculated one from the Open Quantum Materials Database"}, "values": {"magnetic_order": "ferromagnetic", "kind_of_order_is_decided_in_this_method": false, "net_moment_μB_per_formula_unit": 7.0, "magnetisation_T": 1.62, "site_moments_μB": {"Gd": 6.89}, "list_of_orders": [{"order": "parallel spins", "energy_meV_per_magnetic_atom": 0}, {"order": "spins opposed in half of the Gd–Gd pairs at 3.66 Å, none at 3.93 Å, half at 4.29 Å, all at 4.39 Å, half at 4.41 Å and all at 6.56 Å", "energy_meV_per_magnetic_atom": 0.1}, {"order": "spins opposed in none of the Gd–Gd pairs at 3.66 Å, half at 3.93 Å, none at 4.29 Å, none at 4.39 Å, half at 4.41 Å and none at 6.56 Å", "energy_meV_per_magnetic_atom": 0.1}, {"order": "spins opposed in all of the Gd–Gd pairs at 3.66 Å, none at 3.93 Å, all at 4.29 Å, none at 4.39 Å, all at 4.41 Å and none at 6.56 Å", "energy_meV_per_magnetic_atom": 0.1}]}, "measured": ["Measured: saturation moment per atom 1.75 μB (powder, 2 K, VSM magnetometry)."], "ground_state": {"method": "r²SCAN", "program": "dft", "energy_above_hull_meV_per_atom": 0}, "notes_on_the_results": {"notes": ["By their coarse meshes of k-points, the list's energies can be several meV off.", "The lowest orders that were compared lie within 1 meV per magnetic atom of each other, so in this method the crystal would order only below about 10 K, if at all, unless other pairs of spins couple more strongly.", "The magnetic order is undecided, since the lowest states are too close to rank with confidence. One of them has opposed spins and no net moment, and the values are for another. The pairs that F bridges at over 140° are Gd–F–Gd at 4.41 Å (141°).", "This is the lowest state found from 13 collinear starts. The list's distances and energies, per Gd, are from rougher runs with fewer k-points, on the structure relaxed from parallel spins. The gap depends on the order: in r²SCAN and on the same k-points, another state, with opposed spins and no net moment, has a gap that is 0.13 eV wider. The list leaves out further states, from +0.1 up."]}}